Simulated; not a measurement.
{"material": "amorphous SiO₂/largely crystalline HfO₂ with an oxide layer of 50% P and 50% Zr", "family": "dipole layers between amorphous silica and largely crystalline hafnia", "design": {"dopant": "Zr", "codopant": "P", "share": 50}, "added_cations_1e14_per_cm2": {"P": 3.63, "Zr": 3.63}, "method": "Learned potentials made this structure. NEP89 quenched the two films, and PET-MAD relaxed them, and then, with every mass set to 25 u, melted the middle of the stack at 5000 K, held it at 3200 K for 4.5 ps, cooled it to 1400 K in 9 ps and then to 100 K, and relaxed it. r²SCAN at 500 eV (PAW, Γ point, dipole correction) then relaxed it for up to 12 steps, towards 0.12 eV/Å. Atoms tagged 0 stayed where the potentials put them, and those tagged 2 moved as one body. The undoped stacks' and crystalline oxides' values were calculated beforehand in the DFT code, with the same PAW files. A threshold shift is the vacuum step of a blank, which is the same stack with a layer of HfO₂, less this stack's. In trials with P alone, no chain of bonds joined the silica to the hafnia in 3 of 16 cells. The shift of such a cell is that of two separate faces with the oxide between them, and not of a bonded gate stack.", "check_against_measurements": "This method missed its check: for six elements, differences between mean shifts were 0.32 V off, where 0.25 was allowed and predicting no change gives 0.44. That supports a large change's direction, and not its size. The other quantities are unchecked. No measured shift was compared for P. No measured shift was compared for Zr.", "limits": "There is no silicon channel, gate metal or fixed charge, and the layer was put at the interface by hand. The potentials have no explicit long-range electrostatics. PET-MAD's energies favour large dipoles more than r²SCAN's do, so it probably exaggerates differences between layers. The slab's free faces can set its gap. The melt's height is fixed by an assumed volume for each oxide, which the added thickness mostly repeats.", "note": "This is one small glass. Its step scatters from glass to glass by 0.6 to 1.2 V, depending on the layer, so only the mean of many is a prediction. A state's shares are as the DFT code divides it among the atoms, and another division would give other shares.", "zero_of_the_shifts": "The blank only adds HfO₂ to HfO₂, which should shift nothing, yet its vacuum step lies 0.26 ± 0.05 V from that of the stack with no layer, for an unknown cause. So the zero of these shifts is unsure by about that much, and those from the blank were mostly more negative than the measured ones.", "threshold_shift_of_all_cells_V": {"mean": -0.347, "standard_error": 0.082, "cells": 127, "mean_from_the_stack_with_no_layer": -0.082}, "r2SCAN": {"vacuum_step_hafnia_less_silica_eV": -0.899, "slab_gap_eV": 3.954, "highest_filled_state_shares": {"O": 0.94, "Si": 0.0, "Hf": 0.05, "Zr": 0.01, "P": 0.0}, "lowest_empty_state_shares": {"O": 0.43, "Si": 0.0, "Hf": 0.57, "Zr": 0.0, "P": 0.0}, "threshold_shift_V": -0.155, "largest_force_left_eV_per_angstrom": 0.418, "dopants": {"P": {"effective_coordination_number": 3.95, "oxygen_bond_angstrom": 1.542, "share_of_its_oxygens_on_Si": 0.0, "share_of_its_oxygens_on_Hf": 0.47}, "Zr": {"effective_coordination_number": 4.99, "oxygen_bond_angstrom": 2.069, "share_of_its_oxygens_on_Si": 0.0, "share_of_its_oxygens_on_Hf": 0.55}}, "Si_O_Si_bridges": 48, "oxygens_on_one_Si": 0, "O_O_bonds": 0}, "structure_from_the_learned_potentials": {"cell_angstrom": [10.5, 10.5, 30.0], "elements": "O Si O O O Si Si Si Si O O Si O O Si O O Si O O O Si O O O O O Si Si Si O O O O O Si O Si O Si O O O Si Si O O O Si Si O O Si O Si O O O O O O Si O O Si O O O O O O Si Hf O O Hf O Hf O Hf O O Hf O Hf O O O O O Hf Hf Hf O O Hf O O O Hf O Hf O Hf O O O O Hf Hf Hf Hf O Hf O O O Hf O O O O O Hf O Hf O O O O Hf O O O O Hf O O O O O Hf O O O O O Zr Zr O O O O O O O O P Zr Zr O O P O O O O P P O", "tags": "00010110100001111010110111100011010001011100000110011110100001100101011122221121112222111111222122112222111122111222211221212211111221112122221111111111111111111111111111", "positions_angstrom": [[9.705, 2.914, 5.356], [5.353, 4.503, 6.766], [2.316, 9.972, 5.88], [6.15, 3.72, 10.672], [0.91, 6.389, 7.696], [9.208, 6.212, 11.885], [5.314, 10.459, 11.765], [0.956, 6.766, 6.097], [1.618, 7.042, 11.716], [6.154, 0.969, 7.962], [7.594, 1.298, 5.794], [10.492, 2.656, 8.506], [0.578, 3.699, 7.41], [7.734, 8.614, 10.387], [4.951, 2.668, 10.964], [1.544, 7.252, 10.105], [2.222, 10.106, 10.272], [9.18, 1.547, 6.132], [5.331, 10.09, 10.172], [6.654, 5.392, 6.387], [1.1, 3.587, 11.741], [2.347, 9.898, 11.884], [1.204, 1.643, 8.884], [1.06, 0.185, 12.54], [8.14, 7.274, 12.618], [5.621, 1.55, 11.935], [9.176, 4.597, 12.146], [7.882, 5.614, 7.393], [3.874, 9.891, 6.417], [2.011, 6.292, 8.882], [0.126, 6.837, 12.305], [6.389, 6.3, 10.019], [5.508, 2.968, 6.25], [2.532, 5.758, 12.047], [10.183, 0.298, 5.783], [0.75, 9.684, 6.346], [4.953, 0.424, 5.714], [7.737, 7.167, 9.654], [9.308, 1.839, 7.731], [2.404, 4.38, 11.194], [10.18, 0.028, 10.281], [3.683, 3.476, 11.536], [0.666, 5.363, 5.274], [6.073, 1.426, 6.396], [3.725, 6.947, 6.579], [9.153, 5.271, 6.548], [5.13, 4.514, 8.388], [2.23, 4.828, 9.618], [10.023, 3.36, 11.459], [10.303, 4.247, 6.089], [4.221, 5.457, 6.122], [9.87, 3.314, 9.849], [1.004, 0.083, 9.304], [9.103, 9.714, 12.536], [6.312, 4.758, 9.469], [3.804, 10.355, 7.981], [9.579, 1.911, 12.083], [2.442, 7.147, 5.643], [4.506, 8.368, 6.342], [0.769, 9.697, 7.979], [0.193, 8.203, 5.88], [7.808, 8.787, 12.01], [6.44, 9.513, 12.475], [7.91, 7.113, 8.043], [4.909, 0.551, 8.931], [2.202, 8.371, 12.369], [7.689, 4.542, 8.614], [4.393, 1.923, 9.63], [3.37, 6.848, 8.176], [3.82, 10.307, 12.369], [9.014, 6.392, 10.294], [10.085, 0.384, 11.861], [0.905, 6.521, 24.288], [0.897, 2.519, 22.72], [0.905, 5.044, 22.904], [4.403, 1.267, 24.3], [9.718, 3.523, 21.052], [1.305, 6.156, 20.827], [2.655, 5.37, 24.72], [0.389, 1.836, 20.77], [3.706, 1.974, 19.128], [7.179, 8.401, 18.909], [6.153, 3.93, 23.194], [6.155, 0.119, 24.726], [0.902, 1.264, 24.299], [7.901, 10.297, 22.905], [6.355, 1.227, 20.46], [4.727, 10.117, 19.092], [0.636, 10.054, 15.684], [1.245, 5.101, 19.108], [7.579, 10.175, 19.82], [4.624, 8.229, 20.184], [7.904, 6.52, 24.29], [4.4, 7.768, 22.712], [0.903, 10.299, 22.898], [1.322, 6.097, 16.474], [2.652, 2.561, 24.674], [7.898, 2.52, 22.714], [3.235, 9.388, 21.067], [0.643, 0.699, 17.282], [6.156, 7.81, 24.668], [7.903, 1.268, 24.298], [4.404, 10.295, 22.911], [2.653, 3.928, 23.198], [3.719, 6.707, 16.098], [5.941, 6.572, 20.568], [6.193, 9.204, 21.124], [7.243, 1.962, 15.698], [6.153, 9.182, 23.196], [9.652, 9.185, 23.184], [4.528, 5.081, 20.56], [2.429, 3.404, 18.423], [8.148, 3.486, 18.839], [4.404, 6.515, 24.295], [2.647, 7.813, 24.665], [9.646, 2.564, 24.676], [7.899, 7.77, 22.705], [9.625, 4.775, 18.848], [2.237, 1.253, 21.037], [9.654, 5.375, 24.718], [4.403, 5.044, 22.905], [8.355, 10.209, 15.427], [9.654, 7.815, 24.655], [4.107, 0.76, 20.75], [4.4, 2.516, 22.715], [2.652, 9.181, 23.19], [9.06, 1.048, 20.368], [8.372, 6.29, 18.683], [9.742, 6.088, 20.711], [2.643, 4.269, 21.103], [8.001, 7.234, 20.534], [9.655, 0.12, 24.716], [6.154, 5.368, 24.718], [8.928, 8.971, 20.84], [3.26, 6.703, 20.591], [7.705, 2.711, 20.551], [2.649, 0.118, 24.719], [5.265, 2.606, 17.208], [7.903, 5.047, 22.902], [0.906, 7.769, 22.701], [6.15, 2.561, 24.669], [9.652, 3.932, 23.199], [6.127, 3.911, 21.112], [2.576, 4.432, 16.647], [0.998, 8.083, 20.001], [10.25, 5.07, 16.971], [0.674, 2.402, 18.873], [4.727, 4.769, 16.65], [7.416, 7.31, 17.171], [1.266, 7.718, 17.612], [4.383, 7.59, 18.256], [3.574, 9.273, 16.536], [7.393, 0.384, 17.727], [5.346, 3.49, 14.977], [4.208, 4.599, 18.657], [6.407, 5.632, 16.809], [8.884, 7.648, 15.94], [5.69, 2.227, 15.761], [4.017, 0.63, 17.485], [10.064, 8.69, 14.842], [2.35, 1.735, 16.977], [0.825, 7.159, 14.904], [8.107, 0.796, 16.44], [10.151, 9.556, 18.323], [9.394, 1.556, 16.792], [4.96, 0.917, 15.522], [1.943, 10.003, 18.502], [0.96, 8.792, 18.671], [4.346, 7.985, 16.767], [5.78, 8.213, 16.274]]}, "structure_after_r2SCAN": {"cell_angstrom": [10.5, 10.5, 30.0], "elements": "O Si O O O Si Si Si Si O O Si O O Si O O Si O O O Si O O O O O Si Si Si O O O O O Si O Si O Si O O O Si Si O O O Si Si O O Si O Si O O O O O O Si O O Si O O O O O O Si Hf O O Hf O Hf O Hf O O Hf O Hf O O O O O Hf Hf Hf O O Hf O O O Hf O Hf O Hf O O O O Hf Hf Hf Hf O Hf O O O Hf O O O O O Hf O Hf O O O O Hf O O O O Hf O O O O O Hf O O O O O Zr Zr O O O O O O O O P Zr Zr O O P O O O O P P O", "tags": "00010110100001111010110111100011010001011100000110011110100001100101011122221121112222111111222122112222111122111222211221212211111221112122221111111111111111111111111111", "positions_angstrom": [[9.705, 2.914, 5.356], [5.353, 4.503, 6.766], [2.316, 9.972, 5.88], [6.148, 3.717, 10.668], [0.91, 6.389, 7.696], [9.23, 6.254, 11.897], [5.249, 10.457, 11.786], [0.956, 6.766, 6.097], [1.641, 7.028, 11.699], [6.154, 0.969, 7.962], [7.594, 1.298, 5.794], [10.492, 2.656, 8.506], [0.578, 3.699, 7.41], [7.677, 8.636, 10.372], [4.959, 2.657, 10.953], [1.51, 7.241, 10.09], [2.176, 10.158, 10.31], [9.18, 1.547, 6.132], [5.259, 10.087, 10.186], [6.654, 5.392, 6.387], [1.106, 3.61, 11.714], [2.305, 9.886, 11.908], [1.204, 1.643, 8.884], [0.911, 0.033, 12.59], [8.115, 7.282, 12.567], [5.64, 1.533, 11.904], [9.171, 4.625, 12.107], [7.882, 5.614, 7.393], [3.874, 9.891, 6.417], [2.011, 6.292, 8.882], [0.181, 6.792, 12.333], [6.41, 6.293, 10.021], [5.508, 2.968, 6.25], [2.591, 5.759, 12.003], [10.183, 0.298, 5.783], [0.75, 9.684, 6.346], [4.953, 0.424, 5.714], [7.749, 7.182, 9.663], [9.308, 1.839, 7.731], [2.424, 4.375, 11.175], [10.142, 0.032, 10.226], [3.684, 3.45, 11.524], [0.666, 5.363, 5.274], [6.073, 1.426, 6.396], [3.725, 6.947, 6.579], [9.153, 5.271, 6.548], [5.13, 4.514, 8.388], [2.25, 4.824, 9.595], [10.028, 3.399, 11.441], [10.303, 4.247, 6.089], [4.221, 5.457, 6.122], [9.878, 3.346, 9.825], [0.99, 0.089, 9.3], [8.93, 9.84, 12.449], [6.315, 4.758, 9.473], [3.804, 10.355, 7.981], [9.604, 1.935, 12.028], [2.442, 7.147, 5.643], [4.506, 8.368, 6.342], [0.769, 9.697, 7.979], [0.193, 8.203, 5.88], [7.736, 8.787, 12.009], [6.324, 9.444, 12.471], [7.91, 7.113, 8.043], [4.909, 0.551, 8.931], [2.356, 8.332, 12.249], [7.689, 4.542, 8.614], [4.402, 1.934, 9.606], [3.37, 6.848, 8.176], [3.738, 10.42, 12.395], [9.056, 6.455, 10.294], [9.982, 0.385, 11.789], [1.229, 8.01, 23.829], [1.221, 4.008, 22.261], [1.229, 6.533, 22.445], [4.727, 2.756, 23.842], [10.019, 5.053, 20.596], [1.646, 7.722, 20.33], [2.979, 6.86, 24.261], [0.712, 3.344, 20.357], [4.074, 3.429, 18.715], [7.675, 9.833, 18.517], [6.476, 5.419, 22.735], [6.479, 1.608, 24.268], [1.225, 2.753, 23.841], [8.225, 11.787, 22.447], [6.708, 2.64, 19.985], [5.008, 11.549, 18.654], [1.104, 11.675, 15.391], [1.597, 6.782, 18.528], [8.013, 11.626, 19.378], [4.974, 9.705, 19.746], [8.228, 8.009, 23.832], [4.724, 9.257, 22.254], [1.227, 11.788, 22.44], [1.553, 7.429, 16.299], [2.976, 4.05, 24.216], [8.222, 4.01, 22.256], [3.558, 10.86, 20.621], [0.904, 2.393, 16.87], [6.48, 9.299, 24.209], [8.226, 2.758, 23.84], [4.728, 11.784, 22.452], [2.977, 5.418, 22.74], [4.043, 8.083, 15.745], [6.262, 8.047, 20.171], [6.553, 10.663, 20.661], [7.452, 3.204, 15.14], [6.477, 10.671, 22.737], [9.976, 10.674, 22.726], [4.884, 6.56, 20.087], [2.814, 4.893, 18.108], [8.507, 4.786, 18.381], [4.728, 8.004, 23.836], [2.971, 9.302, 24.206], [9.97, 4.054, 24.218], [8.223, 9.259, 22.247], [9.895, 6.154, 18.504], [2.55, 2.725, 20.561], [9.978, 6.864, 24.259], [4.726, 6.533, 22.446], [8.812, 11.57, 15.038], [9.978, 9.305, 24.196], [4.435, 2.223, 20.311], [4.724, 4.005, 22.256], [2.976, 10.67, 22.732], [9.421, 2.518, 20.01], [8.424, 7.477, 18.404], [10.115, 7.611, 20.238], [2.947, 5.744, 20.558], [8.323, 8.681, 20.142], [9.978, 1.61, 24.257], [6.477, 6.858, 24.26], [9.319, 10.425, 20.45], [3.607, 8.19, 20.081], [7.992, 4.141, 20.115], [2.972, 1.608, 24.26], [5.561, 3.942, 16.729], [8.227, 6.537, 22.444], [1.229, 9.259, 22.243], [6.474, 4.05, 24.21], [9.975, 5.421, 22.74], [6.452, 5.376, 20.652], [2.849, 5.85, 16.292], [1.371, 9.61, 19.434], [10.436, 6.445, 16.602], [0.95, 4.043, 18.49], [5.005, 6.114, 16.122], [7.602, 8.607, 16.864], [1.19, 9.414, 16.982], [5.07, 8.983, 17.789], [3.919, 10.6, 16.19], [7.766, 1.802, 17.271], [5.558, 4.75, 14.47], [4.603, 6.049, 18.191], [6.697, 6.908, 16.245], [9.164, 8.982, 15.824], [5.91, 3.508, 15.281], [4.22, 2.016, 17.063], [10.577, 10.028, 14.955], [2.661, 3.304, 16.634], [1.125, 8.4, 14.627], [8.438, 2.203, 15.963], [10.426, 11.308, 18.024], [9.644, 3.124, 16.243], [5.136, 2.218, 15.089], [2.255, 11.555, 17.994], [1.2, 10.419, 18.175], [4.766, 9.352, 16.302], [6.141, 9.558, 15.666]]}, "run_times": ["melt and quench of 2 cells with the learned potential PET-MAD, 64 runs (170 atoms): 2,089 to 5,265 s each on 4 vCPUs (AMD EPYC, Intel Xeon).", "r²SCAN relaxation, 128 runs (170 atoms): 126 to 1,198 s each on 16 vCPUs (AMD EPYC, Intel Xeon).", "HSE06 single point, 4 runs (170 atoms): 763 to 935 s each on 16 vCPUs (Intel Xeon)."]}